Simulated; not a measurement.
{"formula": "TlCuInF6", "space_group": "Imma", "property": "magnetic ground state among collinear orders", "method": {"name": "r²SCAN+U (U = 3 eV on Cu)", "program": "dft", "known_error": "It can choose the wrong order, or give one to a crystal that really has none, and on three antiferromagnets of divalent Cu in our tests, r²SCAN with a U made the strongest coupling 1.3 to 1.9 times the measured one. Its competing phases and elements may have used any of our builds. Put on one zero, their energies agreed within 0.13 meV per atom in nine of ten, but about one magnetic run in fifty ended in another state."}, "notes": ["The moments are spins alone, and a site's is that within a sphere whose radius is about 0.4 of its atom's shortest bond.", "The values with spin–orbit coupling rest on a further run, with no atom moved and the spins started along c. All the others leave it out.", "In our tests on five chlorides and bromides, the gap in r²SCAN with a U was up to 1.5 eV too narrow. We have tested no fluoride, whose gap may be several eV too narrow.", "Where Cu is beyond divalent, the gap and the moments can be false: r²SCAN with a U gave both to LaCuO₃, whose films are paramagnetic metals (Wang et al., arXiv:2504.07369, 2025)."], "caution": "Some of these results are doubtful; see the notes after them.", "values": {"magnetic_order": "antiferromagnetic", "kind_of_order_is_decided_in_this_method": true, "net_moment_μB_per_formula_unit": 0.0, "site_moments_μB": {"Cu": [0.81, -0.81]}, "with_spin_orbit": {"sizes_of_spin_moments_μB": {"Cu": 0.81}}, "without_it_on_the_same_k_points": {"sizes_of_spin_moments_μB": {"Cu": 0.81}}, "list_of_orders": [{"order": "the ground state's order (spins opposed in all of the Cu–Cu pairs at 3.58 Å and all at 6.77 Å)", "energy_meV_per_magnetic_atom": -28}, {"order": "spins opposed in all of the Cu–Cu pairs at 3.58 Å and half at 6.77 Å", "energy_meV_per_magnetic_atom": -28}, {"order": "spins opposed in all of the Cu–Cu pairs at 3.58 Å and none at 6.77 Å", "energy_meV_per_magnetic_atom": -28}, {"order": "spins opposed in half of the Cu–Cu pairs at 3.58 Å and half at 6.77 Å", "energy_meV_per_magnetic_atom": -13.9}, {"order": "parallel spins", "energy_meV_per_magnetic_atom": 0}]}, "structure": {"cell": {"a": 7.165, "b": 7.788, "c": 11.071}, "sites": [["Tl", "4e", 0, 0.25, 0.5366], ["Cu", "4c", 0.25, 0.25, 0.25], ["In", "4a", 0, 0, 0], ["F", "4e", 0, 0.25, 0.2955], ["F", "4e", 0, 0.25, 0.9278], ["F", "16j", 0.2165, 0.0673, 0.1142]], "relaxed_in": "r²SCAN+U (U = 3 eV on Cu)", "starting_structure": "a calculated one from the Alexandria database"}, "ground_state": {"method": "r²SCAN+U", "program": "dft", "energy_above_hull_meV_per_atom": 29}, "notes_on_the_results": {"notes": ["By their coarse meshes of k-points, the list's energies can be several meV off.", "Spins are opposed in all of the Cu–Cu pairs at 3.58 Å. The spins form alternating (101) layers, 3.0 Å apart. The pairs that F bridges at over 140° are Cu–F–Cu at 3.58 Å (149°), all opposed.", "This is the lowest state found from nine collinear starts. The list's distances and energies, per Cu, are from rougher runs with fewer k-points, on the structure relaxed from parallel spins. With the two compared states relaxed and with the full k-points, this state lies 29 meV per Cu below parallel spins. The list leaves out further states, from −13.8 up.", "The electrons with a U may settle in several states, and this is the lowest that a search found in this cell."]}}